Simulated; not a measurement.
{"formula": "BaLaReN4", "space_group": "P2_1/m", "property": "relaxed structure and formation energy", "method": {"name": "r²SCAN", "program": "dft", "known_error": "On compounds other than oxides and halides in our tests, it missed measured formation enthalpies by 0.06 eV per atom and volumes by 1.6% on average. Its competing phases and elements may have used any of our builds. Put on one zero, their energies agreed within 0.13 meV per atom in nine of ten, but about one magnetic run in fifty ended in another state."}, "notes": ["A learned potential took the relaxation's first steps, and DFT finished it. No distortion of lower symmetry was looked for, except any that an order of spins or orbitals brings, so the crystal may be unstable against one.", "The values with spin–orbit coupling rest on a further run, with no atom moved. All the others leave it out.", "The hull is built from a list of measured and predicted phases of these elements, in the same method. Most of those were relaxed by a learned potential and then loosely by DFT, which in a few left the potential's cell as it was.", "In our tests the cohesive energies of 22 transition metals missed by 0.4 eV per atom on average, and a compound carries its elements' errors in proportion.", "A label such as N1 counts that element's sites, in the structure's order.", "The formation energy is relative to bcc Ba, double hcp La, hcp Re and N₂ molecules.", "Our list of phases has no other structure of this formula, so none was compared.", "The gap in r²SCAN is typically 20 to 30% too narrow, by our tests."], "values": {"formation_energy_eV_per_atom": -1.102, "energy_above_hull_meV_per_atom": 0, "cohesive_energy_eV_per_atom": 5.77, "band_gap_eV": 2.57, "gap_is_direct": false, "least_direct_gap_eV": 2.61, "density_g_per_cm3": 6.51, "volume_Å3_per_atom": 18.88, "magnetic_order": "none", "formation_energy_with_spin_orbit_eV_per_atom": -1.093, "band_gap_with_spin_orbit_eV": 2.57, "least_direct_gap_with_spin_orbit_eV": 2.61, "dimensions_of_bonding": 3, "is_polar": false, "nearest_neighbours_Å": {"Re–N": 1.79, "La–N": 2.48, "Ba–N": 2.82}, "neighbours": {"Ba": "8 N at 2.82 to 3.23 Å", "La": "8 N (6 at 2.48 to 2.77 and 2 at 3.24 Å), 4 Re (1 at 3.21, 1 at 3.27 and 2 at 3.47 Å), 2 Ba at 3.72 and 3.79 Å and 2 La at 3.93 Å [1 more N at 3.82 Å]", "Re": "4 N (1 at 1.79 and 3 at 1.82 Å) and 4 La (1 at 3.21, 1 at 3.27 and 2 at 3.47 Å) [ReN₄ tetrahedron, angles 104 to 114°]", "N1": "1 Re at 1.79 Å, 3 La (1 at 2.59 and 2 at 3.24 Å) and 1 Ba at 2.82 Å", "N2": "1 Re at 1.82 Å, 1 La at 2.55 Å and 3 Ba (1 at 2.89 and 2 at 3.13 Å)", "N3": "1 Re at 1.82 Å, 2 La at 2.48 and 2.77 Å and 2 Ba at 2.88 and 3.23 Å"}, "shortest_distances_of_other_pairs_Å": {"Ba–Re": 3.56}, "lowest_mixture_of_other_formulas": [{"formula": "La2ReN4", "space_group": "P2_1/c", "share_of_atoms": 0.5, "formation_energy_eV_per_atom": -1.192, "structure_is_by_analogy": true}, {"formula": "Ba3ReN4", "space_group": "Pbca", "share_of_atoms": 0.286, "formation_energy_eV_per_atom": -0.973, "structure_is_by_analogy": true}, {"formula": "BaReN3", "space_group": "Pbcm", "share_of_atoms": 0.179, "formation_energy_eV_per_atom": -0.698, "structure_is_from": "our own calculations"}, {"formula": "N2", "space_group": "Pa-3", "share_of_atoms": 0.036, "formation_energy_eV_per_atom": -0.016, "structure_is_from": "the Materials Project"}], "energy_above_that_mixture_meV_per_atom": -102}, "structure": {"cell": {"a": 6.213, "b": 5.959, "c": 7.467, "beta": 107.06}, "sites": [["Ba", "2e", 0.2129, 0.25, 0.4271], ["La", "2e", 0.2839, 0.25, 0.9492], ["Re", "2e", 0.7441, 0.25, 0.821], ["N", "2e", 0.9244, 0.25, 0.0574], ["N", "2e", 0.9282, 0.25, 0.6716], ["N", "4f", 0.4432, 0.5088, 0.2147]], "relaxed_in": "r²SCAN", "before_relaxation": {"source": "a calculated one from the Alexandria database", "space_group": "P2_1/m", "cell": {"a": 6.248, "b": 6.019, "c": 7.521, "beta": 106.75}, "sites": [["Ba", "2e", 0.213, 0.25, 0.4248], ["La", "2e", 0.2857, 0.25, 0.9492], ["Re", "2e", 0.7474, 0.25, 0.8231], ["N", "2e", 0.9302, 0.25, 0.0588], ["N", "2e", 0.9326, 0.25, 0.6724], ["N", "4f", 0.4415, 0.5087, 0.2106]]}}, "notes_on_the_results": {"notes": ["Through its 8 N, Ba shares faces with 2 La, edges with 4 Ba, 2 La and 3 Re, and corners with 2 Ba, 4 La and 2 Re. Through its 8 N, La shares faces with 2 Ba, edges with 2 Ba, 4 La and 4 Re, and corners with 4 Ba and 2 La. Through its 4 N, Re shares edges with 3 Ba and 4 La, and corners with 2 Ba.", "The relaxed crystal is itself among the listed phases, one from Alexandria.", "No moments survive from a start with parallel spins.", "The band gap is indirect, from the zone-boundary point k = (0.5, 0, 0) to a point near k = (0.2, 0, −0.02). The least direct gap lies at a point near k = (0.27, 0, −0.02). Here k is in the reciprocal axes of the conventional cell."]}, "run_times": {"relaxation_and_ground_state": ["The learned potential PET-MAD, first guess at the structure, which DFT may not use (14 atoms): 13 s on 4 vCPUs (Intel Xeon).", "r²SCAN single point, 2 runs (14 atoms): 10 s (24 k-points) and 12 s (36 k-points, spin-polarised) on 4 vCPUs (AMD EPYC).", "r²SCAN single point (14 atoms, 160 k-points): 8 s on 16 vCPUs (AMD EPYC).", "r²SCAN relaxation (14 atoms, 36 k-points, 7 steps): 7 s on 16 vCPUs (AMD EPYC).", "r²SCAN single point with band energies (14 atoms, 36 k-points, bands at 99 k-points): 10 s on 16 vCPUs (AMD EPYC).", "r²SCAN single point with band energies, 2 runs (14 atoms, 36 k-points): 9 s (bands at 20 k-points) and 16 s (bands at 41 k-points) on 4 vCPUs (AMD EPYC).", "r²SCAN+SOC single point with band energies (14 atoms, 24 k-points, bands at 16 k-points): 14 s on 16 vCPUs (AMD EPYC).", "Together these used 14 vCPU-minutes."]}}